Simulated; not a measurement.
{"formula": "LiGaS2", "space_group": "Pna2_1", "property": "relaxed structure and formation energy", "method": {"name": "r²SCAN", "program": "dft", "known_error": "On compounds other than oxides and halides in our tests, it missed measured formation enthalpies by 0.06 eV per atom and volumes by 1.6% on average. Its competing phases and elements may have used one too. Put on one zero, their energies agreed within 0.13 meV per atom in nine of ten, but about one magnetic run in fifty ended in another state."}, "notes": ["A learned potential took the relaxation's first steps, and DFT finished it. No distortion of lower symmetry was looked for, except any that an order of spins or orbitals brings, so the crystal may be unstable against one.", "The hull is built from a list of measured and predicted phases of these elements, in the same method. Most of those were relaxed by a learned potential and then loosely by DFT, which in a few left the potential's cell as it was.", "A label such as S1 counts that element's sites, in the structure's order.", "The formation energy is relative to bcc Li, α-Ga and orthorhombic S₈.", "The gap in r²SCAN is typically 20 to 30% too narrow, by our tests."], "structure": {"cell": {"a": 6.532, "b": 7.87, "c": 6.244}, "sites": [["Li", "4a", 0.0854, 0.1224, 0], ["Ga", "4a", 0.0734, 0.626, 0.0037], ["S", "4a", 0.0663, 0.6163, 0.3699], ["S", "4a", 0.0944, 0.1363, 0.3892]], "relaxed_in": "r²SCAN", "before_relaxation": {"source": "a measured one from the Crystallography Open Database", "space_group": "Pna2_1", "cell": {"a": 6.513, "b": 7.863, "c": 6.218}, "sites": [["Li", "4a", 0.083, 0.123, 0], ["Ga", "4a", 0.0735, 0.626, 0.0068], ["S", "4a", 0.0662, 0.6164, 0.3734], ["S", "4a", 0.0944, 0.1367, 0.392]]}}, "values": {"formation_energy_eV_per_atom": -1.193, "energy_above_hull_meV_per_atom": 0, "cohesive_energy_eV_per_atom": 3.77, "band_gap_eV": 3.66, "gap_is_direct": true, "least_direct_gap_eV": 3.66, "density_g_per_cm3": 2.91, "volume_Å3_per_atom": 20.06, "magnetic_order": "none", "dimensions_of_bonding": 3, "is_polar": true, "nearest_neighbours_Å": {"Ga–S": 2.27, "Li–S": 2.42}, "neighbours": {"Li": "4 S (2 at 2.42, 1 at 2.43 and 1 at 2.45 Å) [LiS₄ tetrahedron, angles 107 to 114°]", "Ga": "4 S (1 at 2.27, 1 at 2.28 and 2 at 2.29 Å) [GaS₄ tetrahedron]", "S1": "2 Ga at 2.27 and 2.29 Å and 2 Li at 2.42 Å", "S2": "2 Ga at 2.28 and 2.29 Å and 2 Li at 2.43 and 2.45 Å"}, "shortest_distances_of_other_pairs_Å": {"Li–Ga": 3.74, "Ga–Ga": 3.8, "Li–Li": 3.83}, "lowest_mixture_of_other_formulas": [{"formula": "Ga2S3", "space_group": "Cc", "share_of_atoms": 0.5, "formation_energy_eV_per_atom": -0.813, "structure_is_from": "the Materials Project"}, {"formula": "Li5GaS4", "space_group": "P2_1/m", "share_of_atoms": 0.5, "formation_energy_eV_per_atom": -1.369, "structure_is_from": "OQMD"}], "energy_above_that_mixture_meV_per_atom": -103}, "measured": ["Measured at an unlisted temperature: a = 6.513 Å, b = 7.863 Å and c = 6.218 Å (Isaenko et al., Crystal Research and Technology 38, 379, 2003; COD 1531588). The relaxed volume is 0.8% larger. In the measured cell, the relaxed fractional coordinates put every atom within 0.03 Å of its measured place.", "The measured optical gap is 4.02 eV, at 80 K, from a Tauc plot of absorption, on a single crystal, taken here to be of the form with space group Pna2_1 (Kurus et al., 2021).", "The measured melting point is 1304 K, by differential scanning calorimetry (Kurus et al., 2021).", "The measured heat capacity is 22.52 J/(K·mol of atoms), at 300 K (quoted by Kurus et al., 2021).", "The measured linear thermal expansion is 8.13 × 10⁻⁶/K, along a, from 303 to 723 K, by x-ray diffraction, on a powder (Kurus et al., 2021). Expansion usually quickens as a crystal warms, so a value that takes in higher temperatures tends to lie above the one at 300 K. In this crystal's measurements the axes have been renamed where needed, so that they should be the calculated cell's. The papers may name them otherwise.", "The measured linear thermal expansion is 18.9 × 10⁻⁶/K, along b, from 303 to 723 K, by x-ray diffraction, on a powder (Kurus et al., 2021). Expansion usually quickens as a crystal warms, so a value that takes in higher temperatures tends to lie above the one at 300 K. In this crystal's measurements the axes have been renamed where needed, so that they should be the calculated cell's. The papers may name them otherwise.", "The measured linear thermal expansion is 6.83 × 10⁻⁶/K, along c, from 303 to 723 K, by x-ray diffraction, on a powder (Kurus et al., 2021). Expansion usually quickens as a crystal warms, so a value that takes in higher temperatures tends to lie above the one at 300 K. In this crystal's measurements the axes have been renamed where needed, so that they should be the calculated cell's. The papers may name them otherwise.", "The measured thermal conductivity of the lattice is 8.44 W/(m K), along a, at 296.5 K, by the laser flash method, on a single crystal (Kurus et al., 2021). In this crystal's measurements the axes have been renamed where needed, so that they should be the calculated cell's. The papers may name them otherwise.", "The measured thermal conductivity of the lattice is 9.11 W/(m K), along b, at 296.7 K, by the laser flash method, on a single crystal (Kurus et al., 2021). In this crystal's measurements the axes have been renamed where needed, so that they should be the calculated cell's. The papers may name them otherwise.", "The measured thermal conductivity of the lattice is 10.06 W/(m K), along c, at 296.6 K, by the laser flash method, on a single crystal (Kurus et al., 2021). In this crystal's measurements the axes have been renamed where needed, so that they should be the calculated cell's. The papers may name them otherwise.", "Measured: band gap 4.15 eV.", "Measured: band gap 4.15 eV (orthorhombic Pna21, single crystal, optical absorption).", "Measured: density 2.94 g/cm³ (calculated X-ray density).", "Measured: volume 20.01 Å³/atom (diffraction).", "Measured: volume 19.90 Å³/atom (diffraction)."], "notes_on_the_results": {"notes": ["Through its 4 S, Li shares corners with 4 Li (Li–S–Li 103 to 105°) and 8 Ga. Through its 4 S, Ga shares corners with 8 Li and 4 Ga (Ga–S–Ga 113 to 114°).", "Another structure of this formula, one built by analogy with a form of LiGaTe₂, in space group I-42d, is level with the crystal, and has nearly the same volume.", "The relaxed crystal is itself among the listed phases, one from the Materials Project, and the Materials Project or the COD lists a sample in its space group.", "No moments survive from a start with parallel spins.", "The band gap is direct, at Γ."]}, "run_times": {"relaxation_and_ground_state": ["r²SCAN single point, 2 runs (16 atoms): 22 s (36 k-points, spin-polarised) and 23 s (120 k-points) on 4 vCPUs (AMD EPYC).", "r²SCAN relaxation (16 atoms, 36 k-points, 5 steps): 22 s on 4 vCPUs (AMD EPYC).", "r²SCAN single point with band energies (16 atoms, 36 k-points, bands at 55 k-points): 10 s on 16 vCPUs (AMD EPYC).", "r²SCAN single point with band energies (16 atoms, 36 k-points, bands at 4 k-points): 11 s on 4 vCPUs (AMD EPYC).", "Together these used 7.9 vCPU-minutes."]}}